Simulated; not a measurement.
{"formula": "BaSrF4", "space_group": "P4/mmm", "property": "lattice thermal conductivity", "of": {"temperature_K": 600}, "method": {"name": "the phonons' Boltzmann equation with three-phonon, four-phonon and isotope scattering, and wave-like tunnelling between branches, on forces from r²SCAN", "program": "The DFT code, phono3py 4.13 and FourPhonon 1.3, with our own scripts for the force constants", "known_error": "In our tests near 300 K, some in PBEsol, crystals that were too anharmonic for this method or had imaginary modes came out at 0.3 to 4 times the measured value."}, "notes": ["Ba and Sr are ordered here on sites with like surroundings, over which a real sample may mix them at random. The conductivity is the ordered model's. Scattering by disorder is left out, so the disordered alloy's may be several times lower, above all where it mixes unlike masses.", "Wavevectors q are in the reciprocal axes of the conventional cell.", "The remaining notes are on the crystal's structure and ground state.", "The gap of a halide in r²SCAN is typically 25 to 35% too narrow, by our tests."], "caution": "Some of these results are doubtful; see the notes after them.", "values": {"conductivity_W_per_m_K": null}, "structure": {"cell": {"a": 4.224, "c": 6.039}, "sites": [["Ba", "1a", 0, 0, 0], ["Sr", "1d", 0.5, 0.5, 0.5], ["F", "4i", 0, 0.5, 0.2649]], "relaxed_in": "r²SCAN", "starting_structure": "a calculated one from the Open Quantum Materials Database"}, "ground_state": {"method": "r²SCAN", "program": "dft", "energy_above_hull_meV_per_atom": 17, "magnetic_order": "none"}, "notes_on_the_results": {"notes": ["The conductivity isn't settled, since in displacements as large as thermal motion's at 600 K the cubic forces are 31.2% of the harmonic ones, and we trust force constants of the lattice at rest only up to 30%. Its phonons' widths are on average 7.0% of their frequencies. The fitted force constants give no imaginary phonon.", "The solution itself came to 2.71 W/(m K), as a mean over directions. That and the figures below may be far off, and count as no values. In our tests, crystals that were too anharmonic mostly came out at 0.4 to 0.9 times their measured conductivities, but CuI at 4 times. The force constants were fitted to the forces in 108 randomly displaced supercells, with Born charges found by perturbation theory with r²SCAN.", "By direction, the solution came to 2.83 W/(m K) in the plane of a and b, and 2.48 along c.", "The heat capacity is 2.26 MJ/(m³ K). In displacements as large as classical thermal motion's, the cubic forces are 31% of the harmonic ones. The strongest bonds set that figure, which says little of a loosely held atom. Over all the modes, most of which carry little heat, the phonons' widths are on average 7.0% of their frequencies. Four-phonon collisions make 15% of the scattering of those that carry the heat.", "Half of the heat is carried by phonons below 55 cm⁻¹, and nine tenths below 175, in a spectrum that reaches 364. Half is carried by free paths of over 15 nm, in modes that hold 1.1% of the heat capacity. Half is carried by phonons that are faster than 2.4 km/s, and half by those that live longer than 4.5 ps. These medians follow whichever modes still carry the heat, so more scattering can raise them.", "By frequency, in steps of 25 cm⁻¹ from zero, the shares of the heat are 19, 29, 19, 13, 5, 4, 2, 3 and 4%, with 4% above 225. By branch, counted from the lowest at each wavevector, the first 6 carry 21, 30, 28, 5, 4 and 1%, and the other 12 together 10%.", "These are the 8 modes with the largest shares of the heat on this mesh of 2,025 wavevectors, each with its number of equivalent wavevectors, its frequency, speed and lifetime, and their joint share: branch 2 at q = (1/15, 0, 0), ×4, 14 cm⁻¹, 2.5 km/s, 140 ps, 4.7%; branch 3 at q = (0, 0, 1/9), ×2, 30 cm⁻¹, 4.8 km/s, 54 ps, 4.1%; branch 3 at q = (1/15, 0, 0), ×4, 25 cm⁻¹, 4.6 km/s, 29 ps, 3.3%; branch 3 at q = (1/15, 1/15, 0), ×4, 36 cm⁻¹, 4.7 km/s, 28 ps, 2.9%; branch 2 at q = (1/15, 1/15, 1/9), ×8, 25 cm⁻¹, 2.5 km/s, 48 ps, 2.6%; branch 2 at q = (1/15, 0, 1/9), ×8, 21 cm⁻¹, 2.5 km/s, 40 ps, 2.6%; branch 3 at q = (1/15, 0, 1/9), ×8, 38 cm⁻¹, 4.7 km/s, 11 ps, 2.4%; branch 3 at q = (1/15, 1/15, 1/9), ×8, 45 cm⁻¹, 4.6 km/s, 8.5 ps, 1.6%. The modes nearest Γ also stand for the longer waves that the mesh misses, so their shares, and those of the lowest frequencies, depend on the mesh. The four-phonon rates are sampled at random, so the lifetime and share of a mode that is scattered mostly that way can be far off.", "It would be 19% higher without four-phonon scattering, the same with one isotope of each element, and 1% lower by relaxation times, which treat every collision as resisting the flow. Tunnelling between modes gives 10% of it, or 0.27 W/(m K), which is left out of the shares of the heat above. Our own correction for the longest sound waves, which phono3py's mesh samples poorly, gives 10% of the conductivity. In grains of 100 nm, whose walls scatter every phonon, it is 2.10 W/(m K), or 77% as much. That includes 0.27 W/(m K) of tunnelling, which was calculated again with the walls' scattering added to the modes' widths. Of the heat in those grains, tunnelling aside, half is carried below 68 cm⁻¹ and nine tenths below 199, and the lowest three branches carry 72%. With tunnelling, the conductivity within such a grain is 2.22 W/(m K) along a, 2.22 along b and 1.85 along c. Tunnelling isn't calculated again for the mean values without four-phonon scattering and with one isotope of each element, but is held at 0.27 W/(m K).", "By the fitted force constants, the lowest optical mode at Γ is 108 cm⁻¹, moving the atoms mostly perpendicular to c, with 52% of its kinetic energy on Sr and 44% on Ba; and the lowest mode of the waves that double the cell, at Z, is 60 cm⁻¹, moving the atoms mostly perpendicular to c, with 81% of its kinetic energy on Ba and 19% on F. A mode can be low because its atoms are heavy, so these shares needn't show which atom is held most loosely.", "At 600 K its phonons are strongly damped. Heat then also shifts their frequencies, which is left out, and can change the value by a third or more.", "A separate calculation of its harmonic spectrum, by frozen waves, found no imaginary mode at its own wavevectors."]}, "run_times": {"this_property": ["Drawing of randomly displaced supercells: 1 s on 4 vCPUs (AMD EPYC).", "r²SCAN single point, 112 runs: from 6 s (18 atoms, 2×2×2 k-mesh) to 17 s (30 atoms, 12 k-points) on 4 vCPUs (AMD EPYC), summing to 17 min.", "r²SCAN DFPT permittivity and Born charges with their ground state (6 atoms, 96 k-points, further k-points of its own for the field's response): 10 s on 4 vCPUs (AMD EPYC).", "phono3py and FourPhonon, phonon Boltzmann transport with three-phonon scattering and randomly sampled four-phonon processes, after a fit of force constants to given forces (6 atoms, 2,025 three-phonon q-points): 9.1 min on 16 vCPUs (AMD EPYC).", "Together these used 3.6 vCPU-hours."]}}